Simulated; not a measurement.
{"formula": "Sc12RuAl3", "space_group": "P4/mmm", "property": "plasma frequency and Fermi velocity", "method": {"name": "r²SCAN", "program": "The DFT code and BoltzTraP2 26.3.1", "known_error": "In our tests on 28 metals, its plasma frequencies missed the measured ones by 13% in the median and were mostly too high, most of all in the magnets Fe and FeSn, at 1.7 and 2.6 times the measured."}, "notes": ["BoltzTraP2 interpolated the bands from 432 irreducible k-points. The sums over the Fermi surface are at 300 K, without spin–orbit coupling. The plasma frequency is Drude's, unscreened. All electrons are taken to have one mean free path λ, which isn't calculated. Correlations that make electrons heavier are left out.", "These are the figures of the magnetic order that is given, and can change much with that order.", "The remaining notes are on the crystal's structure and ground state.", "r²SCAN can give a metal moments that are too large, or that the real one lacks, and can choose the wrong order."], "structure": {"cell": {"a": 4.478, "c": 17.079}, "sites": [["Sc", "1a", 0, 0, 0], ["Sc", "1b", 0, 0, 0.5], ["Sc", "2g", 0, 0, 0.2433], ["Sc", "4i", 0, 0.5, 0.1106], ["Sc", "4i", 0, 0.5, 0.3698], ["Ru", "1c", 0.5, 0.5, 0], ["Al", "1d", 0.5, 0.5, 0.5], ["Al", "2h", 0.5, 0.5, 0.2445]], "relaxed_in": "r²SCAN", "starting_structure": "a calculated one from the Alexandria database"}, "values": {"plasma_frequency_eV": 1.78, "rms_fermi_velocity_1e5_m_per_s": 1.84, "resistivity_times_mean_free_path_1e-16_ohm_m2": 30.8, "lowest_plasma_frequency_eV": 1.62, "highest_plasma_frequency_eV": 1.85, "resistivity_times_mean_free_path_along_best_axis_1e-16_ohm_m2": 29.1, "resistivity_times_mean_free_path_along_worst_axis_1e-16_ohm_m2": 34.7, "spin_polarisation_of_current_percent": 14}, "ground_state": {"method": "r²SCAN", "program": "dft", "energy_above_hull_meV_per_atom": 98, "magnetic_order": "ferrimagnetic"}, "notes_on_the_results": {"notes": ["The plasma frequency is 1.85 eV in the ab plane and 1.62 along c, with a root mean square of 1.78.", "The resistivity times λ is 29.1 × 10⁻¹⁶ Ω m² in the ab plane and 34.7 along c, with a harmonic mean of 30.8.", "The mean plasma frequency is 1.34 eV for the majority spin and 1.17 eV for the minority spin, which add in squares. In these sums the two spins have 0.39 and 0.37 states per eV and atom, with root-mean-square velocities of 1.94 and 1.73 × 10⁵ m/s. With one relaxation time, the current's spin polarisation is 14%, in favour of the majority spin."]}, "run_times": {"this_property": ["r²SCAN single point with band energies, 7 runs (16 atoms, 256 k-points, spin-polarised): from 25 s (bands at 84 k-points) to 5.3 min (bands at 320 k-points) on 16 vCPUs, summing to 11 min.", "BoltzTraP2, band interpolation and Boltzmann transport, 4 runs (16 atoms): from 4 s (22 bands, 40 irreducible k-points) to 6 s (22 bands, 432 irreducible k-points) on 4 vCPUs (AMD EPYC), summing to 18 s.", "Together these used 3.0 vCPU-hours."]}}